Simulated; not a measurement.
{"formula": "Hf2ZrNiPd3As4", "space_group": "Pm", "property": "Bader charges", "method": {"name": "r²SCAN, with Bader's analysis of the density", "program": "our DFT code", "known_error": "In our tests on over 100 crystals, our DFT code's and VASP's mean charges of an element differed by 0.01 e in the median, and by about 0.3 e at most, in perchlorates, where our DFT code's match a calculation with all the electrons."}, "notes": ["Sites are numbered by element in the order of the structure's list, and are given only where an element's atoms differ by 0.05 e or more.", "A Bader charge is not an oxidation state: in a salt it's usually smaller, and in an alloy it also counts how the atoms share the space.", "Our own script averages the atoms' charges, and gives any maximum of the density on a bond between two like atoms of a non-metal or metalloid to those atoms.", "Electrons between the atoms, as in an electride, count as an atom's unless the density has a maximum there.", "The values leave out spin–orbit coupling."], "structure": {"cell": {"a": 6.552, "b": 3.877, "c": 7.56, "beta": 90.45}, "sites": [["Hf", "1a", 0, 0, 0], ["Hf", "1b", 0.4282, 0.5, 0.4839], ["Zr", "1a", 0.5012, 0, 0.8568], ["Ni", "1a", 0.1131, 0, 0.6257], ["Pd", "1a", 0.5866, 0, 0.2366], ["Pd", "1b", 0.3112, 0.5, 0.1133], ["Pd", "1b", 0.8245, 0.5, 0.7303], ["As", "1a", 0.1763, 0, 0.3184], ["As", "1a", 0.7228, 0, 0.5439], ["As", "1b", 0.2091, 0.5, 0.788], ["As", "1b", 0.726, 0.5, 0.0557]], "relaxed_in": "r²SCAN", "starting_structure": "a calculated one from the Open Quantum Materials Database"}, "values": {"mean_charges_e": {"Hf": 1.74, "Zr": 1.63, "Ni": -0.09, "Pd": -0.52, "As": -0.87}, "charges_of_unlike_sites_e": {"Pd1": -0.45, "Pd2": -0.58, "Pd3": -0.53, "As1": -0.71, "As2": -0.76, "As3": -1.09, "As4": -0.9}, "mean_basin_volumes_Å3": {"Hf": 13.8, "Zr": 13.8, "Ni": 13.4, "Pd": 17.9, "As": 20.9}}, "ground_state": {"method": "r²SCAN", "program": "our DFT code", "energy_above_hull_meV_per_atom": 22, "magnetic_order": "none"}, "run_times": {"this_property": ["Our DFT code, r²SCAN single point with Bader charges (11 atoms, 448 k-points): 54 s on 16 vCPUs (Intel Xeon)."]}}